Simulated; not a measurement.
{"formula": "RbEuPSe4", "space_group": "P2_1/m", "property": "relaxed structure and formation energy", "method": {"name": "r²SCAN+rVV10", "program": "dft"}, "notes": ["A learned potential took the relaxation's first steps, and DFT finished it. No distortion of lower symmetry was looked for, except any that an order of spins or orbitals brings, so the crystal may be unstable against one.", "The hull is built from a list of measured and predicted phases of these elements, in the same method. Most of those were relaxed by a learned potential and then loosely by DFT, which in a few left the potential's cell as it was.", "A label such as Se1 counts that element's sites, in the structure's order.", "Our list of phases has no other structure of this formula, so none was compared.", "r²SCAN can make the volume of a compound of divalent Eu 5% too small.", "Its gap is called direct or indirect in the zone of the magnetic cell, which is twice as large as the crystal's primitive cell and folds its bands. r²SCAN puts europium's filled 4f states too high, so the real gap may be much wider than r²SCAN's.", "r²SCAN+rVV10 can choose the wrong magnetic order, or give one to a crystal that really has none."], "caution": "Some of these results are doubtful; see the notes after them.", "structure": {"cell": {"a": 6.745, "b": 6.962, "c": 9.283, "beta": 108.65}, "sites": [["Rb", "2e", 0.2212, 0.25, 0.4283], ["Eu", "2e", 0.273, 0.25, 0.9544], ["P", "2e", 0.6956, 0.25, 0.8091], ["Se", "2e", 0.8779, 0.25, 0.0544], ["Se", "2e", 0.8957, 0.25, 0.6628], ["Se", "4f", 0.4867, 0.5038, 0.7657]], "relaxed_in": "r²SCAN+rVV10", "before_relaxation": {"source": "a calculated one, made by putting other elements into a structure from the Materials Project or the Crystallography Open Database and relaxing it with the learned potential PET-OMat", "space_group": "P2_1/m", "cell": {"a": 6.976, "b": 7.026, "c": 9.549, "beta": 107.18}, "sites": [["Rb", "2e", 0.2396, 0.25, 0.4365], ["Eu", "2e", 0.264, 0.25, 0.9521], ["P", "2e", 0.7023, 0.25, 0.8192], ["Se", "2e", 0.8801, 0.25, 0.056], ["Se", "2e", 0.8983, 0.25, 0.6726], ["Se", "4f", 0.497, 0.5022, 0.778]]}}, "values": {"formation_energy_eV_per_atom": -1.171, "energy_above_hull_meV_per_atom": 4, "cohesive_energy_eV_per_atom": 3.68, "band_gap_eV": 0.15, "gap_is_direct": true, "least_direct_gap_eV": 0.15, "density_g_per_cm3": 4.7, "volume_Å3_per_atom": 29.5, "magnetic_order": "antiferromagnetic", "kind_of_order_is_decided_in_this_method": false, "net_moment_μB_per_formula_unit": 0.0, "dimensions_of_bonding": 3, "is_polar": false, "nearest_neighbours_Å": {"P–Se": 2.2, "Eu–Se": 3.07, "Rb–Se": 3.5}, "neighbours": {"Rb": "8 Se at 3.50 to 3.61 Å", "Eu": "8 Se (6 at 3.07 to 3.14 and 2 at 3.62 Å) [1 more Se at 3.88 Å]", "P": "4 Se (1 at 2.20, 1 at 2.21 and 2 at 2.22 Å)", "Se1": "1 P at 2.21 Å, 3 Eu (1 at 3.09 and 2 at 3.62 Å) and 1 Rb at 3.50 Å", "Se2": "1 P at 2.20 Å, 1 Eu at 3.07 Å and 3 Rb (1 at 3.55 and 2 at 3.61 Å)", "Se3": "1 P at 2.22 Å, 2 Eu at 3.10 and 3.14 Å and 2 Rb at 3.51 and 3.54 Å"}, "shortest_distances_of_other_pairs_Å": {"Eu–P": 3.52, "Rb–P": 3.94}, "lowest_mixture_of_other_formulas": [{"formula": "Rb4EuP2Se8", "space_group": "Ibam", "share_of_atoms": 0.536, "formation_energy_eV_per_atom": -1.12, "structure_is_by_analogy": true}, {"formula": "EuPSe3", "space_group": "P2_1/c", "share_of_atoms": 0.357, "formation_energy_eV_per_atom": -1.113, "structure_is_from": "the Materials Project"}, {"formula": "EuSe2", "space_group": "P2_1", "share_of_atoms": 0.107, "formation_energy_eV_per_atom": -1.651, "structure_is_by_analogy": true}], "energy_above_that_mixture_meV_per_atom": 4}, "notes_on_the_results": {"notes": ["The lowest orders that were compared lie within 1 meV per magnetic atom of each other, so in this method the crystal would order only below about 10 K, if at all, unless other pairs of spins couple more strongly.", "Through its 8 Se, Eu shares edges with 4 Eu and 4 P, and corners with 2 Eu. Through its 4 Se, P shares edges with 4 Eu. That count leaves out Rb.", "The formation energy is relative to bcc Rb, distorted bcc Eu (antiferromagnetic in r²SCAN+rVV10), black P (measured enthalpies usually start from red P or else from white P, which lies higher) and trigonal Se.", "The magnetic order is undecided, since the lowest states are too close to rank with confidence."], "on_the_method": {"known_error": "On compounds with a large volume per atom in our tests, it missed measured formation enthalpies by 0.06 eV per atom and volumes by 1.7% on average. Its competing phases and elements may have used any of our builds. Put on one zero, their energies agreed within 0.13 meV per atom in nine of ten, but about one magnetic run in fifty ended in another state."}}, "run_times": {"relaxation_and_ground_state": ["r²SCAN+rVV10 single point (14 atoms, 24 k-points, spin-polarised): 33 s on 4 vCPUs (Intel Xeon).", "r²SCAN+rVV10 single point, 18 runs (spin-polarised): from 9 s (14 atoms, 120 k-points, light settings) to 2.5 min (28 atoms, 120 k-points) on 16 vCPUs, summing to 13 min.", "r²SCAN+rVV10 relaxation, 2 runs (14 atoms, spin-polarised): 13 s (96 k-points, 2 steps) and 39 s (48 k-points, 7 steps) on 16 vCPUs.", "r²SCAN+rVV10 single point with band energies, 3 runs (28 atoms, 120 k-points, spin-polarised): from 77 s (bands at 30 k-points) to 6.3 min (bands at 106 k-points) on 16 vCPUs, summing to 10 min.", "Together these used 6.6 vCPU-hours."]}}